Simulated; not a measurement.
{"formula": "Ba2Sr2Pt", "space_group": "P4/mmm", "property": "orbital make-up of the electronic states", "method": {"name": "r²SCAN, with Löwdin's projections of the states", "program": "our DFT code", "known_error": "In our tests on 61 crystals, our DFT code and VASP agreed within 0.05 eV on a centre and 1 point on a share nine times in ten, but another choice of orbitals often changes a share by 10 to 60% of itself, and typically moves a centre by 0.1 eV, or by 0.3 for an early metal's d and 0.7 for a metal's p."}, "notes": ["Our DFT code projects the states on free atoms' orbitals, made orthogonal by Löwdin's method, and our own script averages over energy, so counts and shares are approximate.", "A shell's centre is the mean energy of the middle 80% of its filled states, over all its element's atoms, and its marks are the means around their 10% and 90% points. Its count includes its share of the bonds, so a formally empty shell has one too.", "Energies are from the Fermi level, and states are counted down to −12 eV, or −17 for Ba 5p. A shell may have gaps between its marks, so its centre is a mean and needn't be a level. Weight in a distant band can pull a mark far out, and the centre too.", "Densities of states are of both spins, and are converged to about 5%, except beside narrow peaks and in dips. Those at the Fermi level are averaged over about 0.1 eV, so beside a steep edge they take in its tail.", "The rest of the states lies in shells that aren't named, such as most elements' outer s, or in no orbital, as between the atoms. Most metals' empty p shells aren't projected on, so their neighbours' counts and shares take in part of that weight.", "The empty d shells of Ba and Sr are projected on for the shares, and not for the counts.", "The d shells of Ba and Sr are wide enough to take in part of the neighbours' states, so their weight at the Fermi level can be too high.", "These states are calculated without spin–orbit coupling, which would split Ba 5p and Pt 5d."], "values": {"filled_shells": {"Ba 5p": {"electrons_per_atom": 6.0, "centre_eV": -14.17, "lower_mark_eV": -14.3, "upper_mark_eV": -14.0}, "Pt 5d": {"electrons_per_atom": 9.6, "centre_eV": -2.87, "lower_mark_eV": -3.1, "upper_mark_eV": -2.5}}, "states_at_the_fermi_level_per_eV_per_atom": 0.72, "mean_states_per_eV_per_atom_in_ranges_from_the_fermi_level": {"−1.5 to 0 eV": 0.61, "−0.3 to 0 eV": 0.84, "0 to 0.3 eV": 0.52, "0 to 1.5 eV": 1.43}, "shares_at_the_fermi_level_percent": {"Ba 5d": 39, "Sr 4d": 38, "Pt 5d": 1, "the rest": 22}, "states_at_the_fermi_level_per_eV_per_atom_of_its_element": {"Ba 5d": 0.7, "Sr 4d": 0.68, "Pt 5d": 0.053}}, "structure": {"cell": {"a": 6.301, "c": 6.142}, "sites": [["Ba", "2e", 0, 0.5, 0.5], ["Sr", "1a", 0, 0, 0], ["Sr", "1c", 0.5, 0.5, 0], ["Pt", "1b", 0, 0, 0.5]], "relaxed_in": "r²SCAN", "starting_structure": "a calculated one from the Alexandria database"}, "ground_state": {"method": "r²SCAN", "program": "our DFT code", "energy_above_hull_meV_per_atom": 35, "magnetic_order": "none"}, "notes_on_the_results": {"notes": ["Within 1.5 eV of the Fermi level the density of states, per eV and atom and averaged over about 0.1 eV, is highest (2.25) at +0.95 eV. Within 1.5 eV of the Fermi level it is lowest (0.16) at −1.15 eV.", "The remaining notes are on the crystal's structure and ground state.", "Another structure of this formula, one from Alexandria in space group C2/m, lies 24 meV per atom below the crystal."]}, "run_times": {"this_property": ["Our DFT code, r²SCAN single point with density of states, 2 runs (5 atoms, 6×6×6 k-mesh, 11×11×11 k-mesh for the density of states): 54 s each on 4 vCPUs (Intel Xeon).", "Of these, the runs added for the analysis of the shells (methods run: r²SCAN) used 3.6 vCPU-minutes.", "Of these, the runs added for the analysis of the Fermi level (methods run: r²SCAN) used 3.6 vCPU-minutes.", "A calculation may also rest on runs that weren't added for it."]}}